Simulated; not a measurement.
{"material": "TiN(001) on SiO₂(110) (rutile structure)", "family": "metal films on oxides and halides", "design": {"metal": "TiN(001)", "substrate": "r-SiO2(110)"}, "interface": "TiN(001) on SiO₂(110) (rutile structure)", "metal_structure": "rock salt", "model": "A clean film on a clean face, at 0 K. It is strained to a common cell with at least six of its atoms to a layer, and never to a smaller one or a multiple of that, even where the two lattices match, so it usually meets the face at many different sites. The work of adhesion is the work to part them, or twice the metal's surface energy if that is less. The contact angle follows from it by the Young–Dupré equation.", "method": "r²SCAN+rVV10 with PAW at 450 eV, in the DFT code. The learned potential PET-MAD searched for the face's reconstruction and the film's placing, and DFT relaxed the lowest that it found, with the ceramic's lower half held and the film's outer layers rigid. There is no dipole correction. The ceramic's surface energy is the mean for slabs of six and of seven layers, which give 1.68 and 1.69 J/m², by r²SCAN+rVV10, with its own PAW datasets and a smooth cutoff centred on 540 eV. Those two had every atom free, 0.05 eV of smearing and a dipole correction. Each material's crystal, the ceramic's surface energy, the metal's and an insulator's band edges were calculated once beforehand, and aren't among this design's timed runs. The crystals and edges are from the DFT code, and a surface energy whose method isn't given above is from the DFT code.", "check_against_measurements": {"summary": "The work of adhesion was compared with published wetting, mostly read at second hand (Harding 1970, Ogino 1973, Li 1992, Gladkikh 2015, and others). Nearly all is of liquid drops, whose works were divided by 0.78, the median ratio of the liquids' measured tensions to the calculated surface energies. On 46 pairs, changes were 0.73 J/m² off, against 0.84 for predicting none, but changes of substrate alone were no better than predicting none, and Fe, Co and Ni on silica came out about 1 J/m² too low. So the least change is supported only for a change of metal. A single contact angle, fitted to all pairs, does better, at 0.60. Pairs that reacted in the laboratory were left out, though some are allowed here, such as Ti on MgO. The angle was not scored, and the height and the barrier are unchecked. Three pairs that were found later, on Y₂O₃ and BaTiO₃, were missed by 0.4 to 0.6 J/m², and leave those figures nearly as they are. Only 16 of the listed crystals were compared, so the rest are unchecked, as are films of Sb, Bi and compounds.", "properties": {"work of adhesion": {"bar": "missed, with an error in a change of 0.73 J/m² where at most 0.45 was allowed, and 73% of signs right where 80% were needed", "least_change_taken_as_resolved": "0.8 J/m²"}}, "failed": {"a work of adhesion's change between two substrates": "an error in a change of 0.68 J/m², against a bar of 0.45 and 0.60 for predicting no change"}}, "warnings": ["The film is perfectly ordered, and none of its elements is let gather at a face. Its contact angle is only formal."], "caution": "Some of these results are doubtful; see the notes after them.", "work_of_adhesion_J_per_m2": 1.05, "work_to_part_J_per_m2": 1.05, "work_to_part_before_sides_relax_J_per_m2": 2.61, "work_to_part_by_PET_MAD_J_per_m2": 0.61, "given_back_as_sides_relax_J_per_m2": {"film": 0.32, "ceramic": 1.24}, "contact_angle_degrees": 114, "metal_surface_energy_J_per_m2": 1.78, "ceramic_surface_energy_mean_of_both_faces_J_per_m2": 1.68, "first_layer_above_highest_ceramic_atom_angstrom": 2.19, "first_layer_to_nearest_ceramic_atom": {"N–O": {"least_angstrom": 2.51, "mean_angstrom": 2.88, "film_atoms": 7, "film_atoms_near_the_least": 4, "near_means_within_angstrom": 0.35}, "N–Si": {"least_angstrom": 3.34, "mean_angstrom": 3.51, "film_atoms": 7, "film_atoms_near_the_least": 5, "near_means_within_angstrom": 0.35}, "Ti–O": {"least_angstrom": 2.25, "mean_angstrom": 2.85, "film_atoms": 7, "film_atoms_near_the_least": 3, "near_means_within_angstrom": 0.35}, "Ti–Si": {"least_angstrom": 2.66, "mean_angstrom": 3.5, "film_atoms": 7, "film_atoms_near_the_least": 1, "near_means_within_angstrom": 0.35}}, "in_the_top_angstrom_of_a_cell_of_the_bare_face": "1 O and 1 Si", "area_angstrom2": 63.0, "film_principal_strains": [0.0606, -0.049], "angle_as_laid_between_film_shortest_in_plane_bond_and_face_shortest_repeat_degrees": 11.4, "k_mesh": [4, 3, 1], "electron_barrier_with_HSE06_edges_eV": 3.38, "ceramic_HSE06_gap_on_its_mesh_eV": 7.74, "barrier_range_over_the_middle_atoms_eV": 3.54, "barrier_definition": "The bulk's HSE06 conduction edge, lined up on the electrostatic potential at the slab's middle atoms, less the slab's r²SCAN+rVV10 Fermi level. The range is the span of those atoms' line-ups. That span is between single sites of a thin, relaxed slab, and isn't the mean's error. In 173 test designs the innermost atoms alone moved the mean by at most about 0.25 eV.", "bulk_HSE06_and_r2SCAN_edges_seconds_on_16_CPUs": 4, "crystals": ["SiO₂ is indexed in P42/mnm, with a = 4.175 Å, c = 2.668 Å, as DFT relaxed it. It started from the Crystallography Open Database's entry 9005796, which PET-MAD relaxed first."], "structure_relaxed_by_PET_MAD": {"cell_angstrom": [[-5.905, 2.668, 0.0], [-5.905, -8.004, 0.0], [0.0, 0.0, 28.082]], "elements": ["O", "O", "O", "O", "Si", "Si", "Si", "Si", "O", "O", "O", "O", "O", "O", "O", "O", "Si", "Si", "Si", "Si", "O", "O", "O", "O", "O", "O", "O", "O", "Si", "Si", "Si", "Si", "O", "O", "O", "O", "O", "O", "O", "O", "Si", "Si", "Si", "Si", "O", "O", "O", "O", "O", "O", "O", "O", "Si", "Si", "Si", "Si", "O", "O", "O", "O", "O", "O", "O", "O", "Si", "Si", "Si", "Si", "O", "O", "O", "O", "Ti", "Ti", "Ti", "Ti", "Ti", "Ti", "Ti", "N", "N", "N", "N", "N", "N", "N", "Ti", "Ti", "Ti", "Ti", "Ti", "Ti", "Ti", "N", "N", "N", "N", "N", "N", "N", "Ti", "Ti", "Ti", "Ti", "Ti", "Ti", "Ti", "N", "N", "N", "N", "N", "N", "N", "Ti", "Ti", "Ti", "Ti", "Ti", "Ti", "Ti", "N", "N", "N", "N", "N", "N", "N"], "positions_angstrom": [[-8.857, -5.339, 5.5], [-8.857, -2.671, 5.5], [-2.952, -0.003, 5.5], [-2.952, -2.671, 5.5], [-8.857, -4.005, 6.499], [-8.857, -1.337, 6.499], [-2.952, 1.331, 6.499], [-2.952, -1.337, 6.499], [-10.72, -4.004, 6.539], [-4.816, -4.004, 6.539], [-4.816, 1.332, 6.539], [-4.816, -1.336, 6.539], [-6.993, -4.004, 6.538], [-6.993, -1.336, 6.538], [-6.993, -6.672, 6.538], [-1.088, -1.336, 6.538], [-5.904, -5.338, 6.781], [-5.904, -2.67, 6.781], [-5.904, 2.666, 6.781], [-5.904, -0.002, 6.781], [-8.857, -5.337, 7.809], [-8.857, -2.669, 7.809], [-2.952, -0.001, 7.809], [-2.952, -2.669, 7.809], [-5.905, -5.336, 8.478], [-5.905, -2.668, 8.478], [-5.905, 2.667, 8.478], [-5.905, -0.001, 8.478], [-5.905, -4.002, 9.617], [-5.905, -1.334, 9.617], [-5.905, -6.67, 9.617], [-5.905, 1.334, 9.617], [-7.711, -4.002, 9.617], [-7.711, -1.334, 9.617], [-7.711, -6.67, 9.617], [-1.806, -1.334, 9.617], [-10.004, -4.002, 9.617], [-4.099, -4.002, 9.617], [-4.099, 1.334, 9.617], [-4.099, -1.334, 9.617], [-8.857, -5.336, 9.617], [-8.857, -2.668, 9.617], [-2.952, -0.0, 9.617], [-2.952, -2.668, 9.617], [-5.904, -5.336, 10.788], [-5.912, -2.668, 10.778], [-5.899, 2.667, 10.774], [-5.909, -0.001, 10.78], [-8.857, -5.336, 11.506], [-8.856, -2.668, 11.497], [-2.949, 0.002, 11.449], [-2.957, -2.671, 11.477], [-8.847, -4.004, 12.745], [-8.88, -1.328, 12.748], [-2.939, 1.328, 12.727], [-2.955, -1.33, 12.68], [-10.71, -4.014, 12.74], [-4.818, -3.993, 12.733], [-4.804, 1.338, 12.734], [-4.824, -1.332, 12.7], [-6.998, -3.994, 12.739], [-7.013, -1.332, 12.754], [-6.991, -6.68, 12.718], [-1.088, -1.333, 12.708], [-5.902, -5.34, 12.47], [-5.916, -2.658, 12.453], [-5.894, 2.663, 12.447], [-5.909, 0.002, 12.46], [-8.78, -5.349, 13.826], [-8.916, -2.673, 13.81], [-2.97, -0.023, 13.739], [-2.958, -2.628, 13.784], [-9.784, -3.122, 16.29], [-12.363, -5.069, 16.392], [-14.883, -7.015, 16.268], [-17.423, -8.889, 16.398], [-14.087, -2.789, 16.246], [-10.658, -7.364, 16.37], [-13.185, -9.269, 16.375], [-10.276, -5.269, 16.242], [-12.761, -7.159, 16.212], [-15.309, -9.082, 16.295], [-11.932, -2.968, 16.162], [-14.453, -4.863, 16.306], [-16.992, -6.796, 16.199], [-7.692, -3.349, 16.26], [-7.729, -3.376, 18.37], [-10.231, -5.246, 18.361], [-12.787, -7.171, 18.366], [-15.302, -9.075, 18.38], [-11.939, -2.978, 18.35], [-14.465, -4.876, 18.376], [-16.978, -6.787, 18.367], [-9.824, -3.163, 18.326], [-12.351, -5.071, 18.357], [-14.881, -6.98, 18.319], [-17.417, -8.886, 18.362], [-14.041, -2.785, 18.319], [-10.667, -7.356, 18.348], [-13.19, -9.268, 18.351], [-9.821, -3.165, 20.469], [-12.351, -5.07, 20.469], [-14.882, -6.976, 20.469], [-17.413, -8.882, 20.469], [-14.038, -2.784, 20.469], [-10.664, -7.357, 20.469], [-13.195, -9.263, 20.469], [-10.242, -5.261, 20.469], [-12.773, -7.167, 20.469], [-15.304, -9.072, 20.469], [-11.93, -2.974, 20.469], [-14.46, -4.88, 20.469], [-16.991, -6.786, 20.469], [-7.712, -3.355, 20.469], [-7.712, -3.356, 22.582], [-10.242, -5.261, 22.582], [-12.773, -7.167, 22.582], [-15.304, -9.072, 22.582], [-11.93, -2.974, 22.582], [-14.46, -4.88, 22.582], [-16.991, -6.786, 22.582], [-9.821, -3.165, 22.582], [-12.351, -5.07, 22.582], [-14.882, -6.976, 22.582], [-17.413, -8.882, 22.582], [-14.038, -2.784, 22.582], [-10.664, -7.357, 22.582], [-13.195, -9.263, 22.582]]}, "structure_relaxed_by_DFT": {"cell_angstrom": [[-5.905, 2.668, 0.0], [-5.905, -8.004, 0.0], [0.0, 0.0, 28.082]], "elements": ["O", "O", "O", "O", "Si", "Si", "Si", "Si", "O", "O", "O", "O", "O", "O", "O", "O", "Si", "Si", "Si", "Si", "O", "O", "O", "O", "O", "O", "O", "O", "Si", "Si", "Si", "Si", "O", "O", "O", "O", "O", "O", "O", "O", "Si", "Si", "Si", "Si", "O", "O", "O", "O", "O", "O", "O", "O", "Si", "Si", "Si", "Si", "O", "O", "O", "O", "O", "O", "O", "O", "Si", "Si", "Si", "Si", "O", "O", "O", "O", "Ti", "Ti", "Ti", "Ti", "Ti", "Ti", "Ti", "N", "N", "N", "N", "N", "N", "N", "Ti", "Ti", "Ti", "Ti", "Ti", "Ti", "Ti", "N", "N", "N", "N", "N", "N", "N", "Ti", "Ti", "Ti", "Ti", "Ti", "Ti", "Ti", "N", "N", "N", "N", "N", "N", "N", "Ti", "Ti", "Ti", "Ti", "Ti", "Ti", "Ti", "N", "N", "N", "N", "N", "N", "N"], "positions_angstrom": [[-8.857, -5.339, 5.5], [-8.857, -2.671, 5.5], [-2.952, -0.003, 5.5], [-2.952, -2.671, 5.5], [-8.857, -4.005, 6.499], [-8.857, -1.337, 6.499], [-2.952, 1.331, 6.499], [-2.952, -1.337, 6.499], [-10.72, -4.004, 6.539], [-4.816, -4.004, 6.539], [-4.816, 1.332, 6.539], [-4.816, -1.336, 6.539], [-6.993, -4.004, 6.538], [-6.993, -1.336, 6.538], [-6.993, -6.672, 6.538], [-1.088, -1.336, 6.538], [-5.904, -5.338, 6.781], [-5.904, -2.67, 6.781], [-5.904, 2.666, 6.781], [-5.904, -0.002, 6.781], [-8.857, -5.337, 7.809], [-8.857, -2.669, 7.809], [-2.952, -0.001, 7.809], [-2.952, -2.669, 7.809], [-5.905, -5.336, 8.478], [-5.905, -2.668, 8.478], [-5.905, 2.667, 8.478], [-5.905, -0.001, 8.478], [-5.905, -4.002, 9.617], [-5.905, -1.334, 9.617], [-5.905, -6.67, 9.617], [-5.905, 1.334, 9.617], [-7.711, -4.002, 9.617], [-7.711, -1.334, 9.617], [-7.711, -6.67, 9.617], [-1.806, -1.334, 9.617], [-10.004, -4.002, 9.617], [-4.099, -4.002, 9.617], [-4.099, 1.334, 9.617], [-4.099, -1.334, 9.617], [-8.857, -5.336, 9.617], [-8.857, -2.668, 9.617], [-2.952, 0.0, 9.617], [-2.952, -2.668, 9.617], [-5.893, -5.309, 10.754], [-5.908, -2.667, 10.757], [-5.903, 2.667, 10.7], [-5.915, -0.024, 10.753], [-8.86, -5.328, 11.444], [-8.852, -2.65, 11.474], [-2.954, -0.004, 11.431], [-2.957, -2.683, 11.464], [-8.882, -4.012, 12.669], [-8.862, -1.328, 12.735], [-2.945, 1.333, 12.669], [-2.925, -1.32, 12.649], [-10.689, -3.957, 12.723], [-4.807, -3.989, 12.75], [-4.788, 1.304, 12.738], [-4.819, -1.34, 12.662], [-6.995, -3.988, 12.675], [-7.007, -1.336, 12.76], [-7.018, -6.637, 12.708], [-1.117, -1.375, 12.712], [-5.91, -5.379, 12.433], [-5.908, -2.663, 12.451], [-5.912, 2.674, 13.272], [-5.895, 0.05, 12.431], [-8.778, -5.33, 13.743], [-8.875, -2.694, 13.79], [-3.004, -0.014, 13.724], [-2.953, -2.621, 13.777], [-9.305, -3.234, 15.933], [-11.868, -5.241, 15.926], [-14.439, -7.246, 15.921], [-16.959, -9.052, 16.084], [-13.638, -2.925, 15.972], [-10.122, -7.561, 16.001], [-12.692, -9.433, 16.082], [-9.802, -5.454, 16.054], [-12.297, -7.362, 15.902], [-14.827, -9.246, 16.072], [-11.45, -3.118, 15.884], [-13.945, -5.006, 16.058], [-16.523, -6.972, 15.943], [-7.217, -3.509, 15.961], [-7.259, -3.541, 18.072], [-9.788, -5.424, 18.067], [-12.3, -7.304, 18.037], [-14.826, -9.24, 18.109], [-11.454, -3.169, 18.036], [-13.955, -5.04, 18.067], [-16.486, -6.939, 18.07], [-9.352, -3.329, 18.023], [-11.872, -5.236, 18.051], [-14.396, -7.144, 18.016], [-16.948, -9.053, 18.05], [-13.566, -2.948, 18.018], [-10.181, -7.526, 18.021], [-12.703, -9.426, 18.05], [-9.343, -3.33, 20.165], [-11.874, -5.235, 20.165], [-14.404, -7.141, 20.165], [-16.935, -9.047, 20.165], [-13.561, -2.949, 20.165], [-10.186, -7.522, 20.165], [-12.717, -9.428, 20.165], [-9.765, -5.426, 20.166], [-12.295, -7.332, 20.166], [-14.826, -9.237, 20.166], [-11.452, -3.139, 20.166], [-13.982, -5.045, 20.166], [-16.513, -6.95, 20.166], [-7.234, -3.52, 20.166], [-7.234, -3.52, 22.278], [-9.765, -5.426, 22.278], [-12.295, -7.332, 22.278], [-14.826, -9.237, 22.278], [-11.452, -3.139, 22.278], [-13.982, -5.045, 22.278], [-16.513, -6.95, 22.278], [-9.343, -3.33, 22.278], [-11.874, -5.235, 22.278], [-14.404, -7.141, 22.278], [-16.935, -9.047, 22.278], [-13.561, -2.949, 22.278], [-10.186, -7.522, 22.278], [-12.717, -9.428, 22.278]]}, "notes_on_the_results": {"warnings": ["The film lies on a thinner slab than the surface energy is for, and wasn't tried on a thicker one."]}, "run_times": ["search of a film's placings with PET-MAD (128 atoms): 84 s on 16 vCPUs (AMD EPYC).", "r²SCAN+rVV10 relaxation of a slab, 5 runs (56 to 128 atoms): 36 to 1,140 s each on 16 vCPUs (AMD EPYC).", "r²SCAN+rVV10 levels of a slab (128 atoms): 73 s on 16 vCPUs (AMD EPYC)."]}